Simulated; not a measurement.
{"formula": "Cu3PSe4", "space_group": "Pmn2_1", "property": "point defect", "of": {"defect": "interstitial Se"}, "method": {"name": "r²SCAN supercell at one k-point, searched from several starting structures in PBEsol, corrected for its size, and set against HSE06's band edges", "program": "VASP 6.6.1, with our DFT code for the band edges and the permittivity, and pydefect 0.10.1 for the correction", "known_error": "This sort of defect wasn't checked systematically, but donors' levels deeper than 0.1 eV were 0.4 eV from measured ones on average, and anion vacancies' 0.6 eV; formation energies were 0.5 eV off for Schottky and Frenkel pairs, nearly all in halides, and a like calculation of neutral oxygen vacancies was 0.8 eV off."}, "notes": ["Charges from 0 to −2 were calculated, in a supercell of 64 atoms whose images lie 12.0 Å apart. There, at one mean-value k-point, away from Γ, VASP relaxed nine defect structures with PBEsol, and then, with r²SCAN, the best at each charge that the defect held. A relaxation stops, often at its first step in the second functional, once it is predicted to gain under 4 meV more in the first or 8 meV in the second, and that gain is counted. One that runs out of steps may have up to 50 meV left. The size correction (after Kumagai and Oba) uses a static permittivity of 12.3 to 13.1 by axis, from our DFT code's perturbation theory with r²SCAN. That functional gives this crystal a direct gap of only 0.34 eV, so the permittivity is a rough one, from a coarse k-mesh that avoids the points of high symmetry.", "The remaining notes are on the crystal's structure and ground state.", "r²SCAN puts Cu's and Ag's filled d levels too high, so such a compound's gap is typically 0.6 to 1.1 eV too narrow, and can close."], "caution": "Some of these results are doubtful; see the notes after them.", "structure": {"cell": {"a": 7.675, "b": 6.668, "c": 6.377}, "sites": [["Cu", "2a", 0, 0.1539, 0], ["Cu", "4b", 0.2465, 0.3242, 0.4897], ["P", "2a", 0, 0.8275, 0.4989], ["Se", "2a", 0, 0.1453, 0.623], ["Se", "2a", 0, 0.8214, 0.1423], ["Se", "4b", 0.2427, 0.6639, 0.6168]], "relaxed_in": "r²SCAN", "starting_structure": "a measured one from the Crystallography Open Database"}, "values": {"host_band_gap_eV": 1.06, "stable_charges": [0], "further_charges_may_be_stable": true, "transition_levels": [], "formation_energy_with_fermi_level_at_valence_band_top_eV": {"0": 1.88, "-1": 3.12, "-2": 4.53}, "formation_energy_with_fermi_level_in_mid_gap_eV": 1.88, "growth_for_these_energies": {"favours_the_defect": "most", "chemical_potentials_from_elements_at_0_K_eV": {"Se": 0.0}, "in_equilibrium_with": ["elemental Se"]}, "opposite_growth": {"chemical_potentials_from_elements_at_0_K_eV": {"Se": -0.25}, "in_equilibrium_with": ["solid CuSe from our own calculations", "solid CuP₂ from the Materials Project"], "adds_to_formation_energy_eV": 0.25}}, "ground_state": {"method": "r²SCAN", "program": "our DFT code", "energy_above_hull_meV_per_atom": 0, "magnetic_order": "none"}, "notes_on_the_results": {"notes": ["Aligned by the mean electrostatic potential, HSE06's valence-band top lies 0.53 eV below r²SCAN's, and its conduction-band bottom 0.20 eV above r²SCAN's, whose gap is 0.34 eV with the supercell's settings. Unless it is said below, a deep level stays put while those edges move, so its depth changes by that edge's shift.", "The defect is neutral at every Fermi level, with no level in the gap. No negative state was found to be stable in the gap (though the crossing (0/−1) lies only 0.18 eV inside the conduction band).", "At a charge of 0, it has 1 P at 2.30 Å and 5 Cu at 2.45 to 2.96 Å.", "At a charge of −2 it or the atoms near it can rearrange, but the best such structure that was found misses being stable by 0.52 eV where it comes nearest: it has 3 Cu at 2.40 to 2.77 Å, 1 P at 2.48 Å and 1 Se at 2.88 Å.", "No run was made at a positive charge, since the search stops where PBEsol shows no level of the defect's own for more holes, so such a state isn't ruled out.", "At a charge of −1, where it isn't stable, the last carriers may be the band's own, which only so small a cell holds near the defect. Only its likeliest places were calculated, so a lower one may have been missed. Only the nearest neighbours are listed, so longer bonds may be left out."]}, "run_times": {"this_property": ["Our DFT code, r²SCAN single point (16 atoms, 36 k-points): 10 s on 4 vCPUs (AMD EPYC).", "Our DFT code, HSE06 single point with band energies (16 atoms, 54 k-points, bands at 3 k-points): 4.8 min on 16 vCPUs (AMD EPYC).", "Our DFT code, r²SCAN single point with band energies (16 atoms, 64 k-points, bands at 4 k-points): 28 s on 4 vCPUs (AMD EPYC).", "Our DFT code, r²SCAN DFPT permittivity and Born charges with their ground state (16 atoms, 36 k-points): 5.7 min on 16 vCPUs (AMD EPYC).", "Our DFT code, r²SCAN DFPT Γ-point phonons with their ground state (16 atoms, 36 k-points): 51 min on 16 vCPUs (AMD EPYC).", "pydefect, finite-size charge corrections, 6 runs: 2 to 3 s each on 4 vCPUs (AMD EPYC), summing to 13 s.", "Its runs, timed or not, include those on the perfect crystal, and any on an element, but not those behind its hull of competing phases."]}}